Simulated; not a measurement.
{"formula": "Ca2FeCoB2", "space_group": "P-4m2", "property": "plasma frequency and Fermi velocity", "method": {"name": "r²SCAN+rVV10", "program": "The DFT code and BoltzTraP2 26.3.1", "known_error": "In our tests on 28 metals, its plasma frequencies missed the measured ones by 13% in the median and were mostly too high, most of all in the magnets Fe and FeSn, at 1.7 and 2.6 times the measured."}, "notes": ["BoltzTraP2 interpolated the bands from 255 irreducible k-points. The sums over the Fermi surface are at 300 K, without spin–orbit coupling. The plasma frequency is Drude's, unscreened. All electrons are taken to have one mean free path λ, which isn't calculated. Correlations that make electrons heavier are left out.", "These are the figures of the magnetic order that is given, and can change much with that order.", "The remaining notes are on the crystal's structure and ground state.", "r²SCAN puts the magnetic metals Cr, Fe and Co too low in energy beside many of their compounds, so one that has been made can seem unstable, most of all where that element is among its competing phases.", "r²SCAN+rVV10 can give a metal moments that are too large, or that the real one lacks, and can choose the wrong order."], "caution": "The crystal's structure or ground state is in some doubt; see the notes after the results.", "values": {"plasma_frequency_eV": 1.88, "rms_fermi_velocity_1e5_m_per_s": 1.99, "resistivity_times_mean_free_path_1e-16_ohm_m2": 30.8, "lowest_plasma_frequency_eV": 1.47, "highest_plasma_frequency_eV": 2.05, "resistivity_times_mean_free_path_along_best_axis_1e-16_ohm_m2": 26.0, "resistivity_times_mean_free_path_along_worst_axis_1e-16_ohm_m2": 48.7}, "structure": {"cell": {"a": 3.606, "c": 8.026}, "sites": [["Ca", "2g", 0, 0.5, 0.2889], ["Fe", "1a", 0, 0, 0], ["Co", "1b", 0.5, 0.5, 0], ["B", "2g", 0, 0.5, 0.901]], "relaxed_in": "r²SCAN+rVV10", "starting_structure": "a calculated one, made by putting other elements into a structure from the Materials Project or the Crystallography Open Database and relaxing it with the learned potential PET-OMat"}, "ground_state": {"method": "r²SCAN+rVV10", "program": "dft", "energy_above_hull_meV_per_atom": 67, "magnetic_order": "antiferromagnetic", "kind_of_order_is_decided_in_this_method": false}, "notes_on_the_results": {"notes": ["The plasma frequency is 2.05 eV in the ab plane and 1.47 along c, with a root mean square of 1.88. On their own k-mesh, these sums have 0.59 states per eV and atom at the Fermi level.", "The resistivity times λ is 26.0 × 10⁻¹⁶ Ω m² in the ab plane and 48.7 along c, with a harmonic mean of 30.8.", "The remaining notes are on the crystal's structure and ground state.", "The magnetic order is undecided, since the lowest states are too close to rank with confidence."]}, "run_times": {"this_property": ["r²SCAN+rVV10 single point with band energies, 5 runs (12 atoms, 392 k-points, spin-polarised): from 44 s (bands at 45 k-points) to 2.1 min (bands at 320 k-points) on 16 vCPUs (Intel Xeon), summing to 6.7 min.", "BoltzTraP2, band interpolation and Boltzmann transport, 3 runs (12 atoms, 18 bands): from 4 s (255 irreducible k-points) to 5 s (110 irreducible k-points) on 4 vCPUs (AMD EPYC), summing to 14 s.", "Together these used 1.8 vCPU-hours."]}}